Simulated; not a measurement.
{"formula": "AgBi2TeO8", "space_group": "C2/m", "property": "optical response and colour of a metal", "method": {"name": "r²SCAN", "program": "dft", "known_error": "In our tests on 21 metals, its reflectance near 633 nm missed the measured one by 4 percentage points in the median, but by 19 to 28 in copper, TiN and AuAl₂, and in an earlier test by 38 in VN."}, "notes": ["The spectrum is that of independent particles, without local fields or spin–orbit coupling. The free electrons' damping isn't calculated, but taken as 0.1 eV. The transitions between bands are smeared by 0.1 eV, and their lifetimes, which would smooth peaks and dips, are left out.", "A reflectance is a flat surface's at normal incidence, and the colour is that of its mirror reflection in daylight. They and ε are means over polarisations. The film is free-standing and has that mean ε, and the sunlight is AM1.5G. The sphere is far smaller than the wavelength, and a value for a range is a mean over photon energy. The dip is the lowest clear local minimum from 390 to 750 nm, and its place is only rough.", "The lowest plasmon is taken as the first energy at which ε₁ rises through zero with an ε₂ under 2, or under 5 if that zero is sharp. The strongest peak of energy loss can lie far higher."], "structure": {"cell": {"a": 7.071, "b": 6.807, "c": 6.977, "beta": 95.6}, "sites": [["Ag", "2a", 0, 0, 0], ["Bi", "4i", 0.4853, 0, 0.2476], ["Te", "2c", 0, 0, 0.5], ["O", "4g", 0, 0.2977, 0], ["O", "4h", 0, 0.2867, 0.5], ["O", "4i", 0.1559, 0, 0.2791], ["O", "4i", 0.207, 0, 0.6954]], "relaxed_in": "r²SCAN", "starting_structure": "a calculated one from the Alexandria database"}, "values": {"unscreened_plasma_energy_of_free_electrons_eV": 2.1, "least_unscreened_plasma_energy_over_polarisations_eV": 1.69, "polarisation_of_plasmon_and_onset": "in the direction in which the crystal conducts best", "lowest_plasmon_eV": 1.26, "interband_onset_eV": null, "width_of_clear_window_above_plasmon_eV": 0.0, "reflectance_percent": {"450 nm": 15, "550 nm": 18, "633 nm": 17, "650 nm": 18}, "permittivity_at_633_nm": {"ε1": 2.5, "ε2": 3.1}, "dip_in_reflectance": {"wavelength_nm": 480, "reflectance_percent": 14}, "interband_ε2": {"0.5 eV": 16, "0.75 eV": 13, "1 eV": 10, "1.25 eV": 5.0, "1.5 eV": 5.2, "2 eV": 3.0, "3 eV": 2.8, "5 eV": 3.0}, "colour_CIELAB": {"L*": 48, "a*": -1, "b*": 4, "C*": 4}, "sunlight_absorbed_by_an_opaque_piece_percent": 72, "daylight_through_a_10_nm_film_percent": 72, "width_of_hyperbolic_range_eV": 0.0, "absorption_of_a_small_sphere_in_water_um2_per_um3": {"400 to 700 nm": 13, "700 to 1350 nm": 15}, "mean_interband_ε2_from_800_to_2500_nm": 9.8}, "ground_state": {"method": "r²SCAN", "program": "dft", "energy_above_hull_meV_per_atom": 104, "magnetic_order": "none"}, "notes_on_the_results": {"notes": ["The free electrons' plasma energy is 2.10 eV (2.3 at 29° from a, 2.3 along b and 1.7 at 35° from c). The plasmon is given for light polarised in the direction in which the crystal conducts best. With the transitions between bands, the lowest plasmon lies at 1.26 eV, where that polarisation's ε₁ rises through zero and ε₂, with the free electrons' part, is 2.1. With such a loss a zero counts only if its width is under a fifth of its energy, and this one's width is 0.22 eV, which depends on the assumed damping.", "Up to 8 eV, the mean ε₂ of the transitions between bands has local peaks of 17 at 0.6 eV, 4.3 at 3.3 eV and 3.4 at 5.6 eV. For light polarised in the direction in which the crystal conducts best, the ε₂ of the transitions between bands is already over 1 at 0.3 eV, the lowest energy that is looked at, so no onset is given. It is over 1 at the plasmon, so no clear window, in which it would stay under 1, opens there.", "At 633 nm, by axis, ε is 1.4 + 3.1i along b, 2.2 + 3.0i at 30° from c and 3.8 + 3.3i at 35° from a. Depending on the polarisation, the reflectance runs from 10 to 22%, a contrast of 12 points.", "Between 0.5 and 5 eV, a small sphere of it in water absorbs with its most prominent peak at 1.20 eV, where its cross-section for each volume is 20 μm² per μm³ and ε is −0.97 + 2.8i for the polarisation that absorbs most. By 5 eV that cross-section has risen further, to 28. The sphere's plasmon needs ε₁ near −3.5 and a small ε₂.", "From 0.34 eV to 1.07 eV, ε₁ is negative for one polarisation and positive for another, and that is the widest of several such stretches. But to count as hyperbolic it has to be larger in size than ε₂ in both, and no such range is 0.05 eV wide. Within that stretch it comes nearest at 0.44 eV, where ε is −7.2 + 15i along b and 9.0 + 20i at 27° from c."]}, "run_times": {"this_property": ["r²SCAN single point with independent-particle optics (12 atoms, 405 k-points, 109 bands, k·p interpolation between the k-points): 40 s on 16 vCPUs (AMD EPYC)."]}}